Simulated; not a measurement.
{"formula": "MgCo2B2", "space_group": "I4/mmm", "property": "surface energy and work function", "of": {"face": "(0 0 1)", "terminations": ["Mg, with B at 0.97 Å beneath it as cut", "B, with 2 Co at 1.07 Å beneath it as cut"]}, "method": {"name": "r²SCAN on a slab", "program": "dft", "known_error": "In our r²SCAN tests, work functions were 0.2 eV too low on average and up to 0.7 (37 faces of 16 crystals), and five elements' mean surface energies within 21% of measurement; compounds' are untested."}, "notes": ["The slab has no spin, so any moment that Co would take up at the face is left out.", "The surface stress is rough: in our test on one face of a metal, it went from 0.8 to 1.9 N/m with the mesh and the thickness.", "The cut breaks 33.9 Mg–B (2.62 Å), 33.9 Mg–Co (2.67 Å) and 8.5 B–B (1.94 Å) bonds per nm², for the two new faces together.", "The slab's two sides differ, so its energy and stress are their means, and any pair of numbers is in the order of the terminations.", "The slab is bare and stoichiometric. A learned potential (PET-OMat) chose its cut and starting positions, from which r²SCAN relaxed it, with its middle held. A reconstruction may have been missed, and no other thickness was tried.", "The remaining notes are on the crystal's structure and ground state.", "r²SCAN puts the magnetic metals Cr, Fe and Co too low in energy beside many of their compounds, so one that has been made can seem unstable, most of all where that element is among its competing phases."], "values": {"mean_surface_energy_J_per_m2": 1.81, "work_function_eV": [3.62, 5.18], "mean_tensile_surface_stress_averaged_over_directions_N_per_m": -1.7, "outer_atoms_move_out_from_slab_middle_A": [{"Mg": -0.05}, {"B": -0.31}]}, "structure": {"cell": {"a": 3.435, "c": 8.158}, "sites": [["Mg", "2a", 0, 0, 0], ["Co", "4d", 0, 0.5, 0.25], ["B", "4e", 0, 0, 0.3811]], "relaxed_in": "r²SCAN", "starting_structure": "a calculated one from the Open Quantum Materials Database", "slab": {"atoms": 20, "thickness_A": 16.3, "surface_cell": {"a": 3.44, "b": 3.44, "gamma": 90.0}}}, "ground_state": {"method": "r²SCAN", "program": "dft", "energy_above_hull_meV_per_atom": 13, "magnetic_order": "none"}, "notes_on_the_results": {"notes": ["Another cut of this face gives 2.02 J/m²."]}, "run_times": {"this_property": ["The learned potential PET-OMat, first guess at the structure, which DFT may not use (5 atoms): 13 s on 4 vCPUs (AMD EPYC).", "The learned potential PET-OMat, screening and relaxations of candidate slabs, 3 runs (at most 112 atoms): from 36 s (1 face) to 2.5 min (12 faces) on 16 vCPUs, summing to 3.7 min.", "r²SCAN relaxation in a fixed cell, 5 runs (cell with vacuum, 5 steps): from 13 s (20 atoms, 121 k-points) to 54 s (25 atoms, 121 k-points) on 16 vCPUs, summing to 2.7 min.", "r²SCAN single point, 7 runs: from 20 s (40 atoms, 144 k-points, cell with vacuum) to 71 s (50 atoms, 96 k-points, cell with vacuum) on 16 vCPUs, summing to 4.0 min.", "r²SCAN single point, 3 runs (5 atoms): from 10 s (16×16×16 k-mesh) to 41 s (3,968 k-points) on 4 vCPUs (AMD EPYC), summing to 83 s.", "Together these used 2.9 vCPU-hours.", "These runs were for 5 cuts of its faces together."]}}